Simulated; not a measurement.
{"formula": "Ra(OH)Cl", "space_group": "Pnma", "property": "electric field gradients and quadrupole couplings", "method": {"name": "r²SCAN", "program": "dft", "known_error": "In our tests on 74 crystals, 83 quadrupole couplings of various elements lay typically 10% from the measured ones, and within 25% four times in five, though small ones can be far off."}, "notes": ["The gradients are for atoms at rest. Vzz is the tensor's principal value of largest size. A coupling is the size of eQVzz/h, for the isotope's tabulated quadrupole moment Q (Stone, IAEA, INDC(NDS)-0833, 2021).", "We haven't compared a gradient at Ra with measurement, so the known error doesn't cover it.", "Our tests had no ²H. Where water or a CH₃, NH₃ or NH₄ group turns, a measured coupling is an average, and can be far smaller.", "The values leave out spin–orbit coupling.", "The remaining notes are on the crystal's structure and ground state.", "Nearly all the compounds of Ra from which the hull is built are copies of like elements' compounds, so a missing competing phase is likelier than usual.", "The gap in r²SCAN is typically 20 to 30% too narrow, by our tests."], "values": {"sites": {"Ra": {"Vzz_1e21_V_per_m2": 10.4, "asymmetry": 0.39}, "O": {"Vzz_1e21_V_per_m2": 13.5, "asymmetry": 0.01, "isotope": "17O", "quadrupole_coupling_size_MHz": 8.35, "highest_NQR_line_MHz": 2.5}, "H": {"Vzz_1e21_V_per_m2": 4.28, "asymmetry": 0.02, "isotope": "2H", "quadrupole_coupling_size_MHz": 0.296, "highest_NQR_line_MHz": 0.223}, "Cl": {"Vzz_1e21_V_per_m2": -1.09, "asymmetry": 0.34, "Vzz_axis": "at 87° to the line to its nearest atom, an H", "isotope": "35Cl", "quadrupole_coupling_size_MHz": 2.15, "highest_NQR_line_MHz": 1.1}}}, "structure": {"cell": {"a": 7.59, "b": 4.937, "c": 8.361}, "sites": [["Ra", "4c", 0.1886, 0.25, 0.1068], ["O", "4c", 0.3321, 0.25, 0.4254], ["H", "4c", 0.212, 0.25, 0.4641], ["Cl", "4c", 0.4985, 0.25, 0.8266]], "relaxed_in": "r²SCAN", "starting_structure": "a guess, made by putting other elements into another crystal's structure, with its cell estimated from like compounds, by learned potentials and a fit to DFT's volumes"}, "ground_state": {"method": "r²SCAN", "program": "dft", "energy_above_hull_meV_per_atom": 0, "magnetic_order": "none"}, "notes_on_the_results": {"notes": ["By Löwdin's projections, Cl's p orbital along the axis of Vzz holds 1.84 electrons, and the two across it 1.82 each on average. These counts move charge from anions to cations, so they compare only between sites with like neighbours, and to about 0.03 electron. In our tests an imbalance of under 0.2 electron followed the gradient poorly."]}, "run_times": {"this_property": ["r²SCAN single point with electric field gradients (16 atoms, 128 k-points): 38 s on 4 vCPUs (Intel Xeon).", "r²SCAN single point (16 atoms, 128 k-points): 51 s on 4 vCPUs (Intel Xeon).", "Together these used 5.9 vCPU-minutes."]}}